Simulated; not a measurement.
{"formula": "Cu2WO4", "space_group": "P-1", "property": "lattice thermal conductivity", "of": {"temperature_K": 600}, "method": {"name": "the phonons' Boltzmann equation with three-phonon, four-phonon and isotope scattering, and wave-like tunnelling between branches, on forces from r²SCAN", "program": "The DFT code, phono3py 4.13 and FourPhonon 1.3, with our own scripts for the force constants", "known_error": "In our tests near 300 K, some in PBEsol, crystals that were too anharmonic for this method or had imaginary modes came out at 0.3 to 4 times the measured value."}, "notes": ["The crystal is taken as perfectly ordered, and any mixing of its elements on one kind of site, as in a solid solution, would usually lower the conductivity, and greatly if their masses differ widely.", "An element's sites are numbered in the order in which the structure lists them.", "Wavevectors q are in the reciprocal axes of the conventional cell.", "The values leave out spin–orbit coupling.", "The remaining notes are on the crystal's structure and ground state.", "r²SCAN binds monovalent Cu in oxides too weakly against divalent Cu and the metal, by about 0.1 eV for each Cu atom in our test against measurement. So it makes Cu₂O unstable against CuO and Cu, though the real one is stable.", "r²SCAN puts Cu's and Ag's filled d levels too high, so such a compound's gap is typically 0.8 to 1.5 eV too narrow, and can close."], "caution": "Some of these results are doubtful; see the notes after them.", "values": {"conductivity_W_per_m_K": null}, "structure": {"cell": {"a": 5.861, "b": 7.89, "c": 8.142, "alpha": 110.19, "beta": 95.1, "gamma": 93}, "sites": [["Cu", "1a", 0, 0, 0], ["Cu", "1b", 0, 0, 0.5], ["Cu", "2i", 0.1283, 0.3617, 0.0481], ["Cu", "2i", 0.143, 0.2423, 0.3368], ["Cu", "2i", 0.2193, 0.7041, 0.4013], ["W", "2i", 0.3475, 0.638, 0.7747], ["W", "2i", 0.4913, 0.072, 0.8201], ["O", "2i", 0.1341, 0.6645, 0.6025], ["O", "2i", 0.1389, 0.5415, 0.8754], ["O", "2i", 0.2493, 0.0652, 0.6696], ["O", "2i", 0.2801, 0.8215, 0.2472], ["O", "2i", 0.2921, 0.9226, 0.9488], ["O", "2i", 0.4196, 0.2871, 0.0086], ["O", "2i", 0.4342, 0.1735, 0.2867], ["O", "2i", 0.489, 0.4536, 0.658]], "relaxed_in": "r²SCAN", "starting_structure": "a calculated one from the Materials Project"}, "ground_state": {"method": "r²SCAN", "program": "dft", "energy_above_hull_meV_per_atom": 54, "magnetic_order": "none"}, "notes_on_the_results": {"notes": ["The conductivity isn't settled, since at 600 K the calculated widths of its phonons are on average 9.7% of their frequencies, and we trust this perturbation theory only up to 8%. Without four-phonon scattering, whose calculated rates are unsure once they are so high, the mean width would be 4.8%. The fitted force constants give no imaginary phonon.", "The solution itself came to 0.87 W/(m K), as a mean over directions. That and the figures below may be far off, and count as no values. In our tests, crystals that were too anharmonic mostly came out at 0.4 to 0.9 times their measured conductivities, but CuI at 4 times. The force constants were fitted to the forces in 142 randomly displaced supercells, with Born charges found by perturbation theory with r²SCAN.", "By direction, the solution came to 1.12 W/(m K) along a, 0.68 along b and 0.88 along c, and its principal values are 0.56, 0.88 and 1.17. The lowest lies 17° from the normal to a and c.", "The heat capacity is 3.06 MJ/(m³ K). In displacements as large as classical thermal motion's, the cubic forces are 25% of the harmonic ones. The strongest bonds set that figure, which says little of a loosely held atom. Over all the modes, most of which carry little heat, the phonons' widths are on average 9.7% of their frequencies, and would be 4.8% without four-phonon scattering. Four-phonon collisions make 27% of the scattering of those that carry the heat.", "Half of the heat is carried by phonons below 36 cm⁻¹, and nine tenths below 259, in a spectrum that reaches 929 and whose widest gap runs from 743 to 789. Half is carried by free paths of over 3.7 nm, in modes that hold 0.76% of the heat capacity. Half is carried by phonons that are faster than 1.6 km/s, and half by those that live longer than 2.1 ps. These medians follow whichever modes still carry the heat, so more scattering can raise them. Those figures are of the mean over directions. In the worst one, half of the heat is carried by modes that hold 0.37% of the heat capacity, and the carriers' velocities have a median component that way of 0.93 km/s, and their lifetimes a median of 2.6 ps. In the best, those are 0.64%, 1.2 km/s and 1.7 ps.", "By frequency, in steps of 50 cm⁻¹ from zero, the shares of the heat are 64, 11, 5, 4, 5, 2, 1, 1 and 1%, with 5% above 450. By branch, counted from the lowest at each wavevector, the first 6 carry 21, 30, 15, 3, 1 and 2%, and the other 78 together 29%.", "These are the 8 modes with the largest shares of the heat on this mesh of 225 wavevectors, each with its number of equivalent wavevectors, its frequency, speed and lifetime, and their joint share: branch 2 at q = (0, 1/5, 0), ×2, 17 cm⁻¹, 2.1 km/s, 14 ps, 3.5%; branch 2 at q = (1/9, 0, 0), ×2, 13 cm⁻¹, 2.1 km/s, 13 ps, 2.2%; branch 1 at q = (0, 1/5, −1/5), ×2, 18 cm⁻¹, 1.9 km/s, 11 ps, 2.1%; branch 3 at q = (1/9, 1/5, 0), ×2, 31 cm⁻¹, 3.1 km/s, 5.0 ps, 2.1%; branch 2 at q = (0, 0, 1/5), ×2, 18 cm⁻¹, 2.2 km/s, 7.5 ps, 2.0%; branch 3 at q = (0, 1/5, 0), ×2, 26 cm⁻¹, 3.8 km/s, 2.4 ps, 1.9%; branch 2 at q = (0, 1/5, −1/5), ×2, 19 cm⁻¹, 2.2 km/s, 6.4 ps, 1.9%; branch 3 at q = (0, 0, 1/5), ×2, 31 cm⁻¹, 2.8 km/s, 4.1 ps, 1.8%. The modes nearest Γ also stand for the longer waves that the mesh misses, so their shares, and those of the lowest frequencies, depend on the mesh. The four-phonon rates are sampled at random, so the lifetime and share of a mode that is scattered mostly that way can be far off.", "It would be 21% higher without four-phonon scattering, the same with one isotope of each element, and the same by relaxation times, which treat every collision as resisting the flow. Tunnelling between modes gives 58% of it, or 0.50 W/(m K), which is left out of the shares of the heat above. Our own correction for the longest sound waves, which phono3py's mesh samples poorly, gives 6% of the conductivity. In grains of 100 nm, whose walls scatter every phonon, it is 0.84 W/(m K), or 97% as much. That includes 0.50 W/(m K) of tunnelling, which was calculated again with the walls' scattering added to the modes' widths. Of the heat in those grains, tunnelling aside, half is carried below 39 cm⁻¹ and nine tenths below 275, and the lowest three branches carry 64%. With tunnelling, the conductivity within such a grain is 1.09 W/(m K) along a, 0.66 along b and 0.85 along c. Tunnelling isn't calculated again for the mean values without four-phonon scattering and with one isotope of each element, but is held at 0.50 W/(m K).", "By the fitted force constants, the lowest optical mode at Γ is 51 cm⁻¹, with 48% of its kinetic energy on W (27% on W1 and 21% on W2), 35% on Cu (17% on Cu3 and 14% on Cu4) and 17% on O; and the lowest mode of the waves that double the cell, at q = (0, 1/2, 0), is 30 cm⁻¹, with 48% of its kinetic energy on W (26% on W2 and 22% on W1), 36% on Cu (10% on Cu3) and 17% on O. Under 40 cm⁻¹ the fit can be off by tens of cm⁻¹, and can hide a weak instability. A mode can be low because its atoms are heavy, so these shares needn't show which atom is held most loosely.", "At 600 K its phonons are strongly damped. Heat then also shifts their frequencies, which is left out, and can change the value by a third or more.", "A separate calculation of its harmonic spectrum, by frozen waves, found no imaginary mode at its own wavevectors.", "The remaining notes are on the crystal's structure and ground state.", "Learned potentials relaxed some other structures of this formula and put them higher, and DFT didn't calculate them, so one may still be lower."]}, "run_times": {"this_property": ["Drawing of randomly displaced supercells: 10 s on 4 vCPUs (Intel Xeon).", "r²SCAN single point, 146 runs: from 11 s (84 atoms, 4 k-points) to 2.0 min (140 atoms, 6 k-points) on 16 vCPUs, summing to 81 min.", "r²SCAN DFPT permittivity and Born charges with their ground state (28 atoms, 72 k-points, further k-points of its own for the field's response): 86 s on 16 vCPUs (AMD EPYC).", "phono3py and FourPhonon, phonon Boltzmann transport with three-phonon scattering and randomly sampled four-phonon processes, after a fit of force constants to given forces (28 atoms, 225 three-phonon q-points): 22 min on 32 vCPUs (Intel Xeon).", "Together these used 34 vCPU-hours."]}}